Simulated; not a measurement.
{"material": "amorphous SiO₂/largely crystalline HfO₂ with an oxide layer of 75% Ag and 25% Ti", "family": "dipole layers between amorphous silica and largely crystalline hafnia", "design": {"dopant": "Ag", "codopant": "Ti", "share": 25}, "added_cations_1e14_per_cm2": {"Ag": 5.44, "Ti": 1.81}, "method": "Learned potentials made this structure. NEP89 quenched the two films, and PET-MAD relaxed them, and then, with every mass set to 25 u, melted the middle of the stack at 5000 K, held it at 3200 K for 4.5 ps, cooled it to 1400 K in 9 ps and then to 100 K, and relaxed it. r²SCAN at 500 eV (PAW, Γ point, dipole correction) then relaxed it for up to 12 steps, towards 0.12 eV/Å. Atoms tagged 0 stayed where the potentials put them, and those tagged 2 moved as one body. The undoped stacks' and crystalline oxides' values were calculated beforehand in the DFT code, with the same PAW files. A threshold shift is the vacuum step of a blank, which is the same stack with a layer of HfO₂, less this stack's.", "check_against_measurements": "This method missed its check: for six elements, differences between mean shifts were 0.32 V off, where 0.25 was allowed and predicting no change gives 0.44. That supports a large change's direction, and not its size. The other quantities are unchecked. No measured shift was compared for Ag. Measured with Ti alone, in other stacks: about +0.25 V for 1 nm of its oxide (Maeng et al., Applied Physics Letters 96, 082905, 2010).", "limits": "There is no silicon channel, gate metal or fixed charge, and the layer was put at the interface by hand. The potentials have no explicit long-range electrostatics. PET-MAD's energies favour large dipoles more than r²SCAN's do, so it probably exaggerates differences between layers. The slab's free faces can set its gap. The melt's height is fixed by an assumed volume for each oxide, which the added thickness mostly repeats.", "note": "This is one small glass. Its step scatters from glass to glass by 0.6 to 1.2 V, depending on the layer, so only the mean of many is a prediction. A state's shares are as the DFT code divides it among the atoms, and another division would give other shares.", "zero_of_the_shifts": "The blank only adds HfO₂ to HfO₂, which should shift nothing, yet its vacuum step lies 0.26 ± 0.05 V from that of the stack with no layer, for an unknown cause. So the zero of these shifts is unsure by about that much, and those from the blank were mostly more negative than the measured ones.", "threshold_shift_of_all_cells_V": {"mean": -0.882, "standard_error": 0.079, "cells": 122, "mean_from_the_stack_with_no_layer": -0.603}, "r2SCAN": {"vacuum_step_hafnia_less_silica_eV": -3.097, "slab_gap_eV": 0.411, "highest_filled_state_shares": {"O": 0.54, "Si": 0.03, "Hf": 0.0, "Ag": 0.43, "Ti": 0.0}, "lowest_empty_state_shares": {"O": 0.41, "Si": 0.01, "Hf": 0.28, "Ag": 0.12, "Ti": 0.18}, "threshold_shift_V": 1.256, "largest_force_left_eV_per_angstrom": 0.1, "dopants": {"Ag": {"effective_coordination_number": 2.71, "oxygen_bond_angstrom": 2.255, "share_of_its_oxygens_on_Si": 0.5, "share_of_its_oxygens_on_Hf": 0.57}, "Ti": {"effective_coordination_number": 3.91, "oxygen_bond_angstrom": 1.836, "share_of_its_oxygens_on_Si": 0.57, "share_of_its_oxygens_on_Hf": 0.43}}, "Si_O_Si_bridges": 41, "oxygens_on_one_Si": 14, "O_O_bonds": 0}, "structure_from_the_learned_potentials": {"cell_angstrom": [10.5, 10.5, 29.0], "elements": "O Si O Si O O Si Si O Si O Si O O O O Si O O O O Si Si O O O Si O O O O O Si O O O O Si O O O O Si O O Si Si Si O O O Si O O Si O O O O O O Si Si O O O O O Si Si Si Si O Hf O O Hf O O O Hf Hf O O O Hf O Hf O Hf O O Hf O O O O Hf O O O O O Hf Hf O O Hf Hf O O Hf Hf O Hf O O Hf O O O O O O O O Hf O Hf O Hf O O O O O O Hf O O O Hf Hf Hf O Ag O Ag Ag Ti O O Ag O O O Ti Ag Ag", "tags": "001110000111110001010111100110010101011101101011111100110110000000000011112222222112121111212222121111112121222222222121111222211122121211112111111111111111111", "positions_angstrom": [[10.264, 2.8, 5.736], [2.263, 7.018, 7.28], [3.384, 2.743, 14.875], [7.9, 1.019, 16.067], [5.473, 9.915, 12.259], [3.798, 2.827, 8.525], [10.419, 5.594, 7.776], [8.931, 3.667, 6.244], [3.517, 6.931, 6.277], [5.114, 8.362, 12.11], [6.282, 2.668, 9.514], [4.698, 2.735, 9.882], [1.128, 3.624, 15.173], [7.113, 1.297, 11.532], [2.628, 7.058, 8.86], [5.298, 7.05, 8.101], [6.586, 6.3, 8.693], [5.696, 8.473, 17.731], [7.691, 7.498, 8.758], [8.778, 6.615, 10.949], [1.378, 5.684, 7.097], [1.187, 0.144, 12.932], [5.564, 0.998, 12.061], [8.885, 2.837, 10.244], [0.697, 0.172, 11.373], [4.754, 1.205, 6.584], [3.985, 2.627, 6.921], [8.378, 0.744, 9.169], [2.65, 9.978, 13.179], [5.816, 10.239, 8.554], [1.142, 0.468, 6.366], [6.515, 7.554, 12.076], [9.658, 3.0, 8.806], [5.461, 1.773, 13.475], [2.437, 2.69, 6.372], [3.762, 2.63, 19.712], [10.167, 6.987, 8.552], [7.292, 6.213, 11.521], [4.206, 4.011, 10.725], [6.378, 1.556, 16.125], [7.506, 3.908, 5.458], [1.536, 8.327, 10.832], [7.592, 1.821, 10.015], [3.308, 9.922, 7.676], [2.434, 3.967, 12.765], [5.055, 7.336, 6.514], [0.596, 9.507, 10.245], [9.086, 7.5, 9.637], [6.458, 5.726, 10.204], [1.292, 1.698, 13.369], [9.57, 8.941, 10.159], [3.516, 4.841, 11.914], [1.452, 8.335, 6.772], [1.031, 9.946, 8.772], [2.768, 7.369, 10.422], [4.497, 1.487, 10.94], [5.306, 8.948, 6.29], [2.622, 6.018, 11.273], [4.18, 8.07, 10.83], [5.923, 6.235, 5.648], [10.247, 4.506, 8.958], [1.723, 9.815, 7.351], [6.281, 4.722, 6.219], [6.855, 5.044, 7.709], [4.933, 3.802, 6.291], [8.547, 2.899, 7.627], [9.44, 5.187, 6.554], [0.447, 2.175, 8.221], [0.943, 2.064, 6.651], [4.836, 10.209, 7.248], [3.15, 8.845, 14.266], [2.038, 2.976, 13.957], [6.088, 4.176, 14.912], [0.311, 8.963, 15.646], [0.482, 6.371, 23.478], [0.477, 8.813, 23.54], [9.232, 2.425, 23.117], [2.228, 6.42, 21.52], [3.978, 6.37, 23.477], [2.229, 1.173, 21.536], [2.228, 7.666, 23.109], [1.014, 10.357, 18.243], [8.644, 1.339, 17.482], [9.228, 9.145, 21.727], [0.979, 4.656, 19.867], [5.731, 2.425, 23.118], [3.684, 7.753, 19.118], [5.615, 7.01, 19.292], [7.672, 7.504, 18.896], [3.727, 9.109, 17.506], [5.726, 6.424, 21.519], [4.07, 5.265, 19.883], [0.481, 5.007, 22.002], [2.229, 3.891, 21.72], [7.48, 8.813, 23.542], [0.48, 3.569, 23.536], [7.825, 10.255, 19.893], [9.229, 7.669, 23.11], [0.138, 1.795, 18.955], [0.392, 7.288, 19.437], [6.119, 5.416, 18.379], [1.71, 8.7, 17.252], [3.844, 9.505, 15.566], [7.602, 8.212, 16.789], [3.979, 10.259, 22.018], [0.248, 9.948, 20.012], [9.232, 6.421, 21.523], [8.541, 1.539, 19.478], [7.48, 10.261, 22.02], [5.731, 3.895, 21.723], [7.48, 1.127, 23.495], [2.23, 2.422, 23.118], [0.479, 10.259, 22.018], [9.233, 3.891, 21.718], [7.483, 5.007, 21.999], [0.483, 1.126, 23.494], [3.977, 8.811, 23.538], [5.28, 3.634, 18.978], [3.98, 1.125, 23.493], [0.56, 0.466, 16.375], [3.952, 5.738, 15.466], [7.518, 5.228, 12.754], [9.578, 9.112, 17.75], [5.73, 9.149, 21.73], [7.483, 3.57, 23.532], [5.73, 1.177, 21.536], [5.728, 7.667, 23.109], [2.972, 0.119, 18.506], [9.318, 8.442, 19.612], [7.809, 9.929, 15.794], [3.979, 5.007, 22.001], [2.228, 9.146, 21.727], [4.327, 7.951, 13.513], [9.23, 1.172, 21.537], [2.168, 5.728, 17.511], [7.478, 6.372, 23.473], [9.373, 7.572, 15.717], [1.841, 2.853, 19.657], [6.625, 6.99, 15.504], [1.818, 2.977, 17.628], [3.979, 3.568, 23.534], [10.439, 2.528, 16.696], [2.126, 6.376, 19.354], [2.881, 4.261, 16.427], [7.077, 2.825, 19.447], [8.825, 6.261, 14.137], [1.812, 8.051, 14.689], [10.289, 6.111, 17.289], [8.31, 3.467, 13.741], [5.378, 5.908, 14.498], [4.699, 5.41, 12.839], [4.601, 3.416, 17.09], [7.622, 4.972, 16.62], [9.463, 4.056, 17.231], [0.027, 9.93, 13.823], [8.919, 1.895, 15.114], [5.284, 2.599, 15.122], [8.747, 0.582, 12.908], [7.74, 9.774, 7.881]]}, "structure_after_r2SCAN": {"cell_angstrom": [10.5, 10.5, 29.0], "elements": "O Si O Si O O Si Si O Si O Si O O O O Si O O O O Si Si O O O Si O O O O O Si O O O O Si O O O O Si O O Si Si Si O O O Si O O Si O O O O O O Si Si O O O O O Si Si Si Si O Hf O O Hf O O O Hf Hf O O O Hf O Hf O Hf O O Hf O O O O Hf O O O O O Hf Hf O O Hf Hf O O Hf Hf O Hf O O Hf O O O O O O O O Hf O Hf O Hf O O O O O O Hf O O O Hf Hf Hf O Ag O Ag Ag Ti O O Ag O O O Ti Ag Ag", "tags": "001110000111110001010111100110010101011101101011111100110110000000000011112222222112121111212222121111112121222222222121111222211122121211112111111111111111111", "positions_angstrom": [[10.264, 2.8, 5.736], [2.263, 7.018, 7.28], [3.279, 2.715, 14.757], [7.777, 0.902, 15.911], [5.496, 9.84, 12.248], [3.798, 2.827, 8.525], [10.419, 5.594, 7.776], [8.931, 3.667, 6.244], [3.517, 6.931, 6.277], [5.114, 8.289, 12.118], [6.294, 2.637, 9.52], [4.71, 2.672, 9.853], [1.012, 3.597, 15.057], [7.105, 1.239, 11.499], [2.628, 7.058, 8.86], [5.298, 7.05, 8.101], [6.586, 6.3, 8.693], [5.558, 8.368, 17.608], [7.691, 7.498, 8.758], [8.754, 6.604, 10.953], [1.378, 5.684, 7.097], [1.124, 0.073, 12.882], [5.553, 0.916, 11.974], [8.854, 2.859, 10.236], [0.683, 0.169, 11.33], [4.754, 1.205, 6.584], [3.985, 2.627, 6.921], [8.439, 0.685, 9.192], [2.594, 9.936, 13.152], [5.816, 10.239, 8.554], [1.142, 0.468, 6.366], [6.487, 7.436, 12.165], [9.658, 3.0, 8.806], [5.397, 1.715, 13.383], [2.437, 2.69, 6.372], [3.615, 2.57, 19.63], [10.167, 6.987, 8.552], [7.281, 6.145, 11.501], [4.202, 3.93, 10.731], [6.26, 1.45, 16.012], [7.506, 3.908, 5.458], [1.555, 8.332, 10.839], [7.623, 1.765, 9.964], [3.308, 9.922, 7.676], [2.296, 3.866, 12.625], [5.055, 7.336, 6.514], [0.591, 9.483, 10.222], [9.07, 7.493, 9.629], [6.42, 5.718, 10.196], [1.162, 1.602, 13.403], [9.577, 8.904, 10.206], [3.422, 4.761, 11.841], [1.452, 8.335, 6.772], [1.031, 9.946, 8.772], [2.757, 7.345, 10.416], [4.474, 1.4, 10.878], [5.306, 8.948, 6.29], [2.561, 5.968, 11.223], [4.19, 7.981, 10.847], [5.923, 6.235, 5.648], [10.247, 4.506, 8.958], [1.723, 9.815, 7.351], [6.281, 4.722, 6.219], [6.855, 5.044, 7.709], [4.933, 3.802, 6.291], [8.547, 2.899, 7.627], [9.44, 5.187, 6.554], [0.447, 2.175, 8.221], [0.943, 2.064, 6.651], [4.836, 10.209, 7.248], [3.089, 8.791, 14.216], [1.921, 2.921, 13.85], [6.01, 4.091, 14.836], [0.227, 8.83, 15.53], [0.313, 6.293, 23.348], [0.307, 8.735, 23.41], [9.062, 2.347, 22.987], [2.058, 6.342, 21.389], [3.808, 6.292, 23.346], [2.059, 1.095, 21.405], [2.058, 7.588, 22.978], [0.859, 10.247, 18.146], [8.509, 1.179, 17.345], [9.059, 9.067, 21.596], [0.825, 4.565, 19.738], [5.561, 2.347, 22.987], [3.538, 7.678, 19.018], [5.472, 6.917, 19.158], [7.504, 7.413, 18.838], [3.602, 9.072, 17.457], [5.556, 6.346, 21.389], [3.895, 5.185, 19.76], [0.312, 4.93, 21.871], [2.059, 3.813, 21.59], [7.31, 8.735, 23.411], [0.31, 3.492, 23.406], [7.661, 10.175, 19.778], [9.059, 7.591, 22.98], [0.007, 1.676, 18.851], [0.242, 7.189, 19.342], [5.989, 5.305, 18.293], [1.608, 8.606, 17.18], [3.726, 9.475, 15.532], [7.496, 8.121, 16.676], [3.809, 10.181, 21.887], [0.078, 9.846, 19.904], [9.062, 6.343, 21.392], [8.409, 1.438, 19.311], [7.311, 10.183, 21.89], [5.561, 3.817, 21.592], [7.311, 1.05, 23.364], [2.06, 2.345, 22.988], [0.309, 10.182, 21.888], [9.063, 3.813, 21.588], [7.313, 4.929, 21.869], [0.313, 1.048, 23.364], [3.808, 8.733, 23.408], [5.144, 3.534, 18.871], [3.811, 1.047, 23.363], [0.42, 0.34, 16.277], [3.9, 5.677, 15.478], [7.473, 5.084, 12.677], [9.433, 8.982, 17.657], [5.561, 9.071, 21.6], [7.313, 3.492, 23.402], [5.56, 1.099, 21.405], [5.559, 7.589, 22.978], [2.801, 0.058, 18.472], [9.158, 8.326, 19.512], [7.686, 9.807, 15.64], [3.809, 4.929, 21.871], [2.058, 9.068, 21.597], [4.292, 7.91, 13.512], [9.06, 1.094, 21.406], [1.983, 5.629, 17.386], [7.308, 6.294, 23.342], [9.297, 7.44, 15.627], [1.693, 2.759, 19.496], [6.578, 6.866, 15.437], [1.688, 2.877, 17.491], [3.809, 3.49, 23.404], [10.312, 2.403, 16.504], [1.985, 6.292, 19.209], [2.767, 4.179, 16.317], [6.943, 2.72, 19.343], [8.816, 5.998, 14.108], [1.767, 7.955, 14.619], [10.071, 5.924, 17.254], [8.212, 3.175, 13.38], [5.287, 5.826, 14.442], [4.551, 5.322, 12.843], [4.459, 3.312, 17.011], [7.52, 4.809, 16.487], [9.308, 3.842, 17.204], [-0.041, 9.785, 13.716], [8.798, 1.779, 14.977], [5.188, 2.523, 15.004], [8.656, 0.11, 12.626], [7.785, 9.844, 7.622]]}, "run_times": ["melt and quench of 2 cells with the learned potential PET-MAD, 64 runs (159 atoms): 2,038 to 5,096 s each on 4 vCPUs (AMD EPYC, Intel Xeon).", "r²SCAN relaxation, 122 runs (159 atoms): 91 to 1,051 s each on 16 vCPUs (AMD EPYC, Intel Xeon).", "HSE06 single point, 4 runs (159 atoms): 439 to 852 s each on 16 vCPUs (AMD EPYC, Intel Xeon)."]}